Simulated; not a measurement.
{"material": "CaSnO₃/KTaO₃ on KTaO₃(001)", "family": "junctions of perovskite oxides", "design": {"substrate": "KTaO3", "face": "001", "first": "CaSnO3", "second": "KTaO3"}, "junction": "CaSnO₃/KTaO₃ on KTaO₃(001)", "structure": "perovskite", "substrate": "KTaO₃", "face": "(001)", "method": {"program": "dft", "version": "0.2.0 for most permittivities and relaxations of superlattices", "settings": "PAW at 520 eV. Each layer is relaxed in r²SCAN as a strained bulk crystal. Its band edges are those of a dielectric-dependent hybrid, which is PBE0 with its share of exact exchange set once to the inverse of the layer's electronic permittivity in r²SCAN. r²SCAN adds the shifts from a finer k-mesh and from spin–orbit coupling. The potentials at the atoms of an r²SCAN superlattice line up the two layers, whose middles are held while the interfaces relax, and the barriers are the mean of its two interfaces'."}, "check_against_measurements": {"summary": "The barrier for holes was compared with five measured junctions (Schafranek et al., 2011; Treske et al., 2015; Baniecki et al., 2017; Kim et al., 2019; Hoffmann et al., 2026), which are too few for a verdict. Two of the five are photoemission values that their authors think 0.3 and 0.4 eV too small, and two more junctions were left out since laboratories disagree. Its mean error was 0.58 eV in a value, more than the measured values' mean size of 0.34 eV, and 0.43 eV in a change between two junctions, which beats predicting no change (0.73 eV) only through one of the five. Two barriers calculated as 1.1 eV were measured as 0.16 and 0.30 eV, and one calculated as −0.54 eV as 0.15 eV. HSE06, which hadn't been chosen beforehand, did better on the same five, with 0.37 eV in a value and 0.16 eV in a change. The barrier for electrons did worse than predicting no change, with a mean error of 1.2 eV on six junctions, whose values were derived from valence offsets and gaps, or from tunnelling fits that their authors call underestimates (Kim et al., 2017 and 2019; Cho et al., 2021). Alloys and the gaps are unchecked.", "properties": {"barrier for holes": {"bar": "missed, with too few cases, an error in a change of 0.43 eV, against a bar of 0.35 and 0.73 for predicting no change, and an error in a value of 0.58 eV, against a bar of 0.17", "least_change_taken_as_resolved": "0.75 eV"}}, "failed": {"barrier for electrons": "an error in a change of 0.83 eV, against a bar of 0.13 and 0.27 for predicting no change"}}, "warnings": "An alloy is one small ordered cell, the interfaces are undoped, and the atoms don't vibrate. Whether a layer could be grown, or would relax its strain, separate or take another structure, is untested. Each bulk layer keeps a centre of inversion, so a ferroelectric is calculated unpolarised. The superlattice's free planes can polarise. In five junctions with a titanate, barring their moves in the plane changed the r²SCAN line-up by up to 0.05 eV. Relaxed in the DFT code's r²SCAN, eleven alloys' lattice constants lay from 0.1% below to 0.8% above the interpolated ones, so an alloy's strains can be out by that much. Two B cations in equal amounts are in rock-salt order, whose gap may be far from a random alloy's. The layers share an AO plane at one interface and a BO₂ plane at the other, and the barriers are the mean of the two. Those planes leave no charge even where the cations' valences differ, so any electron gas is left out.", "definitions": "The barrier for electrons is the second layer's conduction edge less the first's, and that for holes is the first's valence edge less the second's. Of the four methods, the last is the result, and the only one that the check against measurements speaks of. The substrate only sets the lattice in the plane. Strain is positive under tension, against a lattice that in an alloy is interpolated linearly between calculated ones.", "barriers_from_the_first_layer_into_the_second_eV": {"r²SCAN": {"electrons": -0.297, "holes": -0.256}, "HSE06": {"electrons": -0.175, "holes": -0.318}, "dielectric-dependent hybrid": {"electrons": -0.286, "holes": -0.616}, "that hybrid with spin–orbit coupling": {"electrons": -0.436, "holes": -0.617}}, "calculated_alignment": "straddling (type I)", "layers": [{"material": "CaSnO₃", "is_an_ordered_model_of_an_alloy": false, "strains_along_the_cell_vectors_in_the_plane_percent": [0.89, 0.89], "principal_strains_in_the_plane_percent": [0.89, 0.89], "strain_along_the_growth_percent": -0.7, "mean_bonds_A": {"Sn–O": 2.07}, "mean_B_O_B_angles_degrees": {"in the plane": 148.1, "across the plane": 144.8}, "electronic_permittivity_r2scan": 3.96, "share_of_exact_exchange": 0.253, "orbitals_of_the_edges_r2scan": {"valence": {"O 2p": 0.99}, "conduction": {"O 2s": 0.24, "O 2p": 0.232, "Sn 5s": 0.384, "Ca 3s": 0.007, "Ca 4s": 0.137}}, "gap_eV": {"r²SCAN": 3.179, "HSE06": 4.072, "dielectric-dependent hybrid": 4.824, "that hybrid with spin–orbit coupling": 4.827}, "structure_before_relaxing_A": {"symbols": ["O", "O", "O", "O", "O", "O", "O", "O", "O", "O", "O", "O", "Sn", "Sn", "Sn", "Sn", "Ca", "Ca", "Ca", "Ca"], "cell": [[5.643, 0.0, 0.0], [0.0, 5.643, 0.0], [0.0, 0.0, 7.866878]], "positions": [[1.269675, 1.551825, -0.196689], [4.091175, 1.269675, 0.196689], [1.551825, 4.373325, -0.196689], [4.373325, 4.091175, 0.196689], [0.282125, 0.0, 1.96672], [2.539375, 2.8215, 1.96672], [1.269675, 1.551825, 4.130128], [4.091175, 1.269675, 3.73675], [1.551825, 4.373325, 4.130128], [4.373325, 4.091175, 3.73675], [-0.282125, 0.0, 5.900159], [3.103625, 2.8215, 5.900159], [0.0, 0.0, 0.0], [2.8215, 2.8215, 0.0], [0.0, 0.0, 3.933439], [2.8215, 2.8215, 3.933439], [2.8215, 0.0, 1.96672], [0.0, 2.8215, 1.96672], [2.8215, 0.0, 5.900159], [0.0, 2.8215, 5.900159]]}, "structure_after_relaxing_A": {"symbols": ["O", "O", "O", "O", "O", "O", "O", "O", "O", "O", "O", "O", "Sn", "Sn", "Sn", "Sn", "Ca", "Ca", "Ca", "Ca"], "cell": [[5.643, 0.0, 0.0], [0.0, 5.643, 0.0], [0.0, 0.0, 7.853621]], "positions": [[1.133574, 1.678957, 7.433185], [3.955074, 1.142543, 0.420437], [1.687926, 4.500457, 7.433185], [4.509426, 3.964043, 0.420437], [0.583394, 0.215783, 1.963405], [2.238106, 3.037283, 1.963405], [1.133574, 1.678957, 4.347247], [3.955074, 1.142543, 3.506374], [1.687926, 4.500457, 4.347247], [4.509426, 3.964043, 3.506374], [5.059606, -0.215783, 5.890216], [3.404894, 2.605717, 5.890216], [-0.0, -0.0, 0.0], [2.8215, 2.8215, 0.0], [0.0, -0.0, 3.926811], [2.8215, 2.8215, 3.926811], [2.88432, -0.271261, 1.963405], [-0.06282, 2.550239, 1.963405], [2.75868, 0.271261, 5.890216], [0.06282, 3.092761, 5.890216]]}}, {"material": "KTaO₃", "is_an_ordered_model_of_an_alloy": false, "strains_along_the_cell_vectors_in_the_plane_percent": [0.0, 0.0], "principal_strains_in_the_plane_percent": [0.0, 0.0], "strain_along_the_growth_percent": -0.0, "mean_bonds_A": {"Ta–O": 1.995}, "mean_B_O_B_angles_degrees": {"in the plane": 180.0, "across the plane": 180.0}, "electronic_permittivity_r2scan": 4.91, "share_of_exact_exchange": 0.204, "orbitals_of_the_edges_r2scan": {"valence": {"O 2p": 1.0}, "conduction": {"Ta 5d": 1.0}}, "gap_eV": {"r²SCAN": 2.626, "HSE06": 3.579, "dielectric-dependent hybrid": 3.922, "that hybrid with spin–orbit coupling": 3.775}, "structure_before_relaxing_A": {"symbols": ["O", "O", "O", "O", "O", "O", "O", "O", "O", "O", "O", "O", "Ta", "Ta", "Ta", "Ta", "K", "K", "K", "K"], "cell": [[5.643, 0.0, 0.0], [0.0, 5.643, 0.0], [0.0, 0.0, 7.98]], "positions": [[1.269675, 1.551825, -0.19951], [4.091175, 1.269675, 0.19951], [1.551825, 4.373325, -0.19951], [4.373325, 4.091175, 0.19951], [0.282136, 0.0, 1.995], [2.539364, 2.8215, 1.995], [1.269675, 1.551825, 4.18951], [4.091175, 1.269675, 3.79049], [1.551825, 4.373325, 4.18951], [4.373325, 4.091175, 3.79049], [-0.282136, 0.0, 5.985], [3.103636, 2.8215, 5.985], [0.0, 0.0, 0.0], [2.8215, 2.8215, 0.0], [0.0, 0.0, 3.99], [2.8215, 2.8215, 3.99], [2.8215, 0.0, 1.995], [0.0, 2.8215, 1.995], [2.8215, 0.0, 5.985], [0.0, 2.8215, 5.985]]}, "structure_after_relaxing_A": {"symbols": ["O", "O", "O", "O", "O", "O", "O", "O", "O", "O", "O", "O", "Ta", "Ta", "Ta", "Ta", "K", "K", "K", "K"], "cell": [[5.643, 0.0, 0.0], [0.0, 5.643, 0.0], [0.0, 0.0, 7.979833]], "positions": [[1.410542, 1.410984, 7.979311], [4.232042, 1.410516, 0.000522], [1.410958, 4.232484, 7.979311], [4.232458, 4.232016, 0.000522], [0.000791, -5.2e-05, 1.994958], [2.820709, 2.821448, 1.994958], [1.410542, 1.410984, 3.990439], [4.232042, 1.410516, 3.989395], [1.410958, 4.232484, 3.990439], [4.232458, 4.232016, 3.989395], [5.642209, 5.2e-05, 5.984875], [2.822291, 2.821552, 5.984875], [0.0, -0.0, 0.0], [2.8215, 2.8215, 0.0], [0.0, -0.0, 3.989917], [2.8215, 2.8215, 3.989917], [2.821659, -0.000217, 1.994958], [-0.000159, 2.821283, 1.994958], [2.821341, 0.000217, 5.984875], [0.000159, 2.821717, 5.984875]]}}], "superlattice": {"thicknesses_A": {"CaSnO₃": 21.6, "KTaO₃": 25.9}, "atoms_held": [1, 3, 6, 8, 11, 14, 17, 20, 23, 26, 29, 31, 34, 36, 39, 42, 45, 48, 51, 53, 56, 59, 63, 66, 70, 73, 76, 79, 82, 85, 89, 92, 95, 98, 102, 105, 108, 111, 115, 118], "structure_before_relaxing_A": {"symbols": ["O", "O", "O", "O", "O", "O", "O", "O", "O", "O", "O", "O", "O", "O", "O", "O", "O", "O", "O", "O", "O", "O", "O", "O", "O", "O", "O", "O", "O", "O", "O", "O", "O", "Sn", "Sn", "Sn", "Sn", "Sn", "Sn", "Sn", "Sn", "Sn", "Sn", "Sn", "Ca", "Ca", "Ca", "Ca", "Ca", "Ca", "Ca", "Ca", "Ca", "Ca", "Ca", "O", "O", "O", "O", "O", "O", "O", "O", "O", "O", "O", "O", "O", "O", "O", "O", "O", "O", "O", "O", "O", "O", "O", "O", "O", "O", "O", "O", "O", "O", "O", "O", "O", "O", "O", "O", "O", "O", "O", "Ta", "Ta", "Ta", "Ta", "Ta", "Ta", "Ta", "Ta", "Ta", "Ta", "Ta", "Ta", "Ta", "K", "K", "K", "K", "K", "K", "K", "K", "K", "K", "K", "K", "K"], "cell": [[5.643, 0.0, 0.0], [0.0, 5.643, 0.0], [0.0, 0.0, 47.531915]], "positions": [[1.133574, 1.678957, 47.111479], [1.133574, 1.678957, 7.433185], [1.133574, 1.678957, 15.286806], [3.955074, 1.142543, 8.274058], [3.955074, 1.142543, 16.127679], [1.687926, 4.500457, 47.111479], [1.687926, 4.500457, 7.433185], [1.687926, 4.500457, 15.286806], [4.509426, 3.964043, 8.274058], [4.509426, 3.964043, 16.127679], [0.583394, 0.215783, 1.963405], [0.583394, 0.215783, 9.817026], [0.583394, 0.215783, 17.670647], [2.238106, 3.037283, 1.963405], [2.238106, 3.037283, 9.817026], [2.238106, 3.037283, 17.670647], [1.133574, 1.678957, 4.347247], [1.133574, 1.678957, 12.200868], [1.133574, 1.678957, 20.054489], [3.955074, 1.142543, 3.506374], [3.955074, 1.142543, 11.359995], [3.955074, 1.142543, 19.213616], [1.687926, 4.500457, 4.347247], [1.687926, 4.500457, 12.200868], [1.687926, 4.500457, 20.054489], [4.509426, 3.964043, 3.506374], [4.509426, 3.964043, 11.359995], [4.509426, 3.964043, 19.213616], [5.059606, 5.427217, 5.890216], [5.059606, 5.427217, 13.743837], [3.404894, 2.605717, 5.890216], [3.404894, 2.605717, 13.743837], [3.404894, 2.605717, 21.597458], [-0.0, -0.0, -0.0], [-0.0, -0.0, 7.853621], [-0.0, -0.0, 15.707242], [2.8215, 2.8215, 7.853621], [2.8215, 2.8215, 15.707242], [-0.0, -0.0, 3.926811], [-0.0, -0.0, 11.780432], [-0.0, -0.0, 19.634053], [2.8215, 2.8215, 3.926811], [2.8215, 2.8215, 11.780432], [2.8215, 2.8215, 19.634053], [2.88432, 5.371739, 1.963405], [2.88432, 5.371739, 9.817026], [2.88432, 5.371739, 17.670647], [5.58018, 2.550239, 1.963405], [5.58018, 2.550239, 9.817026], [5.58018, 2.550239, 17.670647], [2.75868, 0.271261, 5.890216], [2.75868, 0.271261, 13.743837], [0.06282, 3.092761, 5.890216], [0.06282, 3.092761, 13.743837], [0.06282, 3.092761, 21.597458], [1.410542, 1.410984, 23.591894], [1.410542, 1.410984, 31.571727], [1.410542, 1.410984, 39.55156], [4.232042, 1.410516, 23.592938], [4.232042, 1.410516, 31.572771], [4.232042, 1.410516, 39.552604], [4.232042, 1.410516, 0.000522], [1.410958, 4.232484, 23.591894], [1.410958, 4.232484, 31.571727], [1.410958, 4.232484, 39.55156], [4.232458, 4.232016, 23.592938], [4.232458, 4.232016, 31.572771], [4.232458, 4.232016, 39.552604], [4.232458, 4.232016, 0.000522], [0.000791, 5.642948, 25.587374], [0.000791, 5.642948, 33.567207], [0.000791, 5.642948, 41.54704], [2.820709, 2.821448, 25.587374], [2.820709, 2.821448, 33.567207], [2.820709, 2.821448, 41.54704], [1.410542, 1.410984, 27.582855], [1.410542, 1.410984, 35.562688], [1.410542, 1.410984, 43.542521], [4.232042, 1.410516, 27.581811], [4.232042, 1.410516, 35.561644], [4.232042, 1.410516, 43.541477], [1.410958, 4.232484, 27.582855], [1.410958, 4.232484, 35.562688], [1.410958, 4.232484, 43.542521], [4.232458, 4.232016, 27.581811], [4.232458, 4.232016, 35.561644], [4.232458, 4.232016, 43.541477], [5.642209, 5.2e-05, 21.597458], [5.642209, 5.2e-05, 29.577291], [5.642209, 5.2e-05, 37.557124], [5.642209, 5.2e-05, 45.536957], [2.822291, 2.821552, 29.577291], [2.822291, 2.821552, 37.557124], [2.822291, 2.821552, 45.536957], [-0.0, -0.0, 23.592416], [-0.0, -0.0, 31.572249], [-0.0, -0.0, 39.552082], [2.8215, 2.8215, 23.592416], [2.8215, 2.8215, 31.572249], [2.8215, 2.8215, 39.552082], [2.8215, 2.8215, -0.0], [-0.0, -0.0, 27.582333], [-0.0, -0.0, 35.562166], [-0.0, -0.0, 43.541999], [2.8215, 2.8215, 27.582333], [2.8215, 2.8215, 35.562166], [2.8215, 2.8215, 43.541999], [2.821659, 5.642783, 25.587374], [2.821659, 5.642783, 33.567207], [2.821659, 5.642783, 41.54704], [5.642841, 2.821283, 25.587374], [5.642841, 2.821283, 33.567207], [5.642841, 2.821283, 41.54704], [2.821341, 0.000217, 21.597458], [2.821341, 0.000217, 29.577291], [2.821341, 0.000217, 37.557124], [2.821341, 0.000217, 45.536957], [0.000159, 2.821717, 29.577291], [0.000159, 2.821717, 37.557124], [0.000159, 2.821717, 45.536957]]}, "structure_after_relaxing_A": {"symbols": ["O", "O", "O", "O", "O", "O", "O", "O", "O", "O", "O", "O", "O", "O", "O", "O", "O", "O", "O", "O", "O", "O", "O", "O", "O", "O", "O", "O", "O", "O", "O", "O", "O", "Sn", "Sn", "Sn", "Sn", "Sn", "Sn", "Sn", "Sn", "Sn", "Sn", "Sn", "Ca", "Ca", "Ca", "Ca", "Ca", "Ca", "Ca", "Ca", "Ca", "Ca", "Ca", "O", "O", "O", "O", "O", "O", "O", "O", "O", "O", "O", "O", "O", "O", "O", "O", "O", "O", "O", "O", "O", "O", "O", "O", "O", "O", "O", "O", "O", "O", "O", "O", "O", "O", "O", "O", "O", "O", "O", "Ta", "Ta", "Ta", "Ta", "Ta", "Ta", "Ta", "Ta", "Ta", "Ta", "Ta", "Ta", "Ta", "K", "K", "K", "K", "K", "K", "K", "K", "K", "K", "K", "K", "K"], "cell": [[5.643, 0.0, 0.0], [0.0, 5.643, 0.0], [0.0, 0.0, 47.531915]], "positions": [[1.26566, 1.620286, 47.418081], [1.133574, 1.678957, 7.433185], [1.133288, 1.675018, 15.262218], [3.955074, 1.142543, 8.274058], [3.938658, 1.135661, 16.119335], [1.634289, 4.400638, 47.423045], [1.687926, 4.500457, 7.433185], [1.681378, 4.502276, 15.290137], [4.509426, 3.964043, 8.274058], [4.499414, 3.973683, 16.153287], [0.508967, 0.181829, 1.986007], [0.583394, 0.215783, 9.817026], [0.556772, 0.236051, 17.6567], [2.353368, 2.965301, 1.96468], [2.238106, 3.037283, 9.817026], [2.243951, 3.013809, 17.647381], [1.12952, 1.681486, 4.335755], [1.133574, 1.678957, 12.200868], [1.025264, 1.738282, 19.988994], [3.932304, 1.117899, 3.516573], [3.955074, 1.142543, 11.359995], [3.951951, 1.178329, 19.227878], [1.694113, 4.500399, 4.325201], [1.687926, 4.500457, 12.200868], [1.53917, 4.401495, 19.921424], [4.527644, 3.939271, 3.511973], [4.509426, 3.964043, 11.359995], [4.432063, 3.993998, 19.340137], [5.055617, 5.420182, 5.895097], [5.059606, 5.427217, 13.743837], [3.411011, 2.599885, 5.897325], [3.404894, 2.605717, 13.743837], [3.183881, 2.807689, 21.664424], [0.004978, -0.019394, 0.002312], [0.0, 0.0, 7.853621], [-0.009904, 0.011558, 15.702075], [2.8215, 2.8215, 7.853621], [2.817599, 2.818874, 15.699772], [-0.017562, -0.000969, 3.939715], [0.0, 0.0, 11.780432], [-0.010616, 0.017317, 19.613153], [2.837416, 2.819116, 3.943457], [2.8215, 2.8215, 11.780432], [2.748906, 2.793585, 19.623648], [2.839013, 5.409742, 1.930854], [2.88432, 5.371739, 9.817026], [2.857695, 5.3676, 17.668149], [5.612774, 2.581919, 1.931861], [5.58018, 2.550239, 9.817026], [5.566422, 2.590203, 17.726866], [2.752817, 0.268172, 5.885972], [2.75868, 0.271261, 13.743837], [0.06807, 3.090019, 5.889212], [0.06282, 3.092761, 13.743837], [-0.013869, 3.106837, 21.535238], [1.372689, 1.44778, 23.470359], [1.410542, 1.410984, 31.571727], [1.41114, 1.416377, 39.542291], [4.225785, 1.399138, 23.709432], [4.232042, 1.410516, 31.572771], [4.231238, 1.41654, 39.555723], [4.054302, 1.30226, 0.330118], [1.389098, 4.18989, 23.460717], [1.410958, 4.232484, 31.571727], [1.411648, 4.236183, 39.54241], [4.252976, 4.210453, 23.714596], [4.232458, 4.232016, 31.572771], [4.230792, 4.236008, 39.555805], [4.362321, 4.053607, 0.340502], [0.084062, 5.638067, 25.596633], [0.000791, 5.642948, 33.567207], [0.020839, 5.650122, 41.540947], [2.762754, 2.81968, 25.593109], [2.820709, 2.821448, 33.567207], [2.797435, 2.828412, 41.542712], [1.418344, 1.414093, 27.609791], [1.410542, 1.410984, 35.562688], [1.412857, 1.425924, 43.569877], [4.240824, 1.414827, 27.562511], [4.232042, 1.410516, 35.561644], [4.230957, 1.428946, 43.489774], [1.418929, 4.235669, 27.61051], [1.410958, 4.232484, 35.562688], [1.413412, 4.239934, 43.569014], [4.238038, 4.237554, 27.563909], [4.232458, 4.232016, 35.561644], [4.22478, 4.242852, 43.488698], [5.408345, -0.111834, 21.686449], [5.636342, 0.000922, 29.578412], [5.642209, 5.2e-05, 37.557124], [5.522356, 0.002261, 45.496774], [2.836869, 2.822113, 29.577925], [2.822291, 2.821552, 37.557124], [2.946365, 2.823732, 45.549004], [-0.013946, 0.087126, 23.599868], [0.0, 0.0, 31.572249], [0.001512, 0.00382, 39.559586], [2.850772, 2.893262, 23.592914], [2.8215, 2.8215, 31.572249], [2.820106, 2.825298, 39.544975], [2.761839, 2.812451, -0.01772], [0.009625, 0.000856, 27.588753], [0.0, 0.0, 35.562166], [-0.004359, 0.023582, 43.555012], [2.822283, 2.822296, 27.586344], [2.8215, 2.8215, 35.562166], [2.833038, 2.844804, 43.519814], [2.825724, 5.659451, 25.610891], [2.821659, 5.642783, 33.567207], [2.819578, 5.654184, 41.539185], [5.655365, 2.843799, 25.614431], [5.642841, 2.821283, 33.567207], [5.646373, 2.832379, 41.539374], [2.804931, 0.09373, 21.62356], [2.826408, 0.000567, 29.583533], [2.821341, 0.000217, 37.557124], [2.817922, 0.037782, 45.492645], [0.001428, 2.822064, 29.58315], [0.000159, 2.821717, 37.557124], [-0.005413, 2.860747, 45.496992]]}}, "run_times": ["r²SCAN relaxation of a strained layer in the DFT code, 4 runs (20 atoms): 20 to 86 s each on 16 vCPUs (AMD EPYC, Intel Xeon).", "r²SCAN bands and permittivity of a strained layer in the DFT code, 2 runs (20 atoms): 50 to 67 s each on 16 vCPUs (AMD EPYC).", "r²SCAN, HSE06, dielectric-dependent hybrid and spin–orbit levels of a strained layer in the DFT code, 2 runs (20 atoms): 105 to 122 s each on 16 vCPUs (AMD EPYC, Intel Xeon).", "r²SCAN relaxation of the superlattice (120 atoms): 176 s on 16 vCPUs (AMD EPYC)."]}